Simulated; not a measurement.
{"formula": "Na3Ho3TeS8", "space_group": "R-3m", "property": "refractive index and optical absorption", "method": {"name": "r²SCAN by independent particles, moved to HSE06's gap, without excitons, local fields, phonons or spin–orbit coupling", "program": "our DFT code", "known_error": "We have no test with 4f electrons held in the core, and in our tests on 54 other crystals with direct gaps over 1.2 eV, it missed the refractive index measured below the gap by 3% on average."}, "notes": ["If p, d or f levels of Te form a band edge, spin–orbit coupling mixes them, which can shrink the spread between polarisations. The 4f electrons of Ho are held in the core, so every transition from or to them is missing, and the real crystal can absorb light below these onsets.", "The onsets share the error of HSE06's gap. In our tests on six semiconductors with 4f electrons in the core, HSE06's gap was narrower than the measured one, mostly an edge of absorption, by 0.35 eV on average and by up to 0.6.", "Coordinates of k are in the reciprocal axes of the conventional cell.", "The remaining notes are on the crystal's structure and ground state.", "Ho is calculated as trivalent, with its 4f electrons held in the core, so their moment and levels are left out. Its PAW file is pslibrary's, regenerated with an added f projector that was set by agreement with VASP.", "The gap in r²SCAN is usually too narrow, but the 4f levels that are left out, above all Pr's and Tb's, can really lie inside a wide gap, and make the real one narrower still.", "The ground state's values with spin–orbit coupling are our DFT code's without it, plus the changes that VASP finds in r²SCAN, since our DFT code can't add it with our PAW files that hold 4f electrons in the core."], "caution": "Some of these results are doubtful; see the notes after them.", "values": {"refractive_index_at_long_wavelengths": 2.52, "electronic_permittivity": 6.37, "refractive_index_at_589_nm": 2.81, "refractive_index_at_589_nm_by_polarisation": {"across c": 2.95, "along c": 2.52}, "birefringence_at_long_wavelengths": 0.264, "birefringence_at_589_nm": 0.434, "abbe_number": null, "onset_of_direct_absorption_at_1_per_μm_eV": 2.66, "onset_above_band_gap_eV": 0.22, "onset_of_direct_absorption_at_10_per_μm_eV": 2.74, "direct_absorption_at_589_nm_per_μm": 0, "efficiency_of_an_ideal_solar_cell_0.5_μm_thick_by_direct_absorption_percent": 8.6}, "structure": {"cell": {"a": 7.87, "c": 19.927}, "sites": [["Na", "9d", 0.5, 0, 0.5], ["Ho", "9e", 0.5, 0, 0], ["Te", "3a", 0, 0, 0], ["S", "6c", 0, 0, 0.2581], ["S", "18h", 0.1631, 0.8369, 0.0744]], "relaxed_in": "r²SCAN", "starting_structure": "a calculated one from the Alexandria database"}, "ground_state": {"method": "r²SCAN", "program": "our DFT code", "energy_above_hull_meV_per_atom": 18, "magnetic_order_without_4f_moments": "none"}, "notes_on_the_results": {"notes": ["Every transition is moved up by 0.38 eV, which makes the least direct gap 2.66 eV, as in HSE06. The band gap in HSE06 is 2.44 eV, and without phonons nothing is absorbed between the two.", "The transition across r²SCAN's least direct gap, at the zone-boundary point k = (0.5, 0, 0.5), is allowed: its Kane energy 2|p|²/m is 2.65 eV, as a mean over polarisations (4.0 across c and 0.03 along c).", "Some polarisation reaches 1 per μm at 2.66 eV, and at 2.86 eV all of them do, a spread of 0.20 eV. By axis, it is first reached at 2.66 eV across c and 2.86 eV along c.", "Up to 10 eV, the mean ε₂, smoothed by 0.1 eV, has peaks of 6.1 at 3.0 eV, 6.0 at 3.6 eV, 9.1 at 4.4 eV and 7.4 at 7.5 eV.", "The mean index rises by 0.4172 from 656 to 486 nm, for an Abbe number of 4.4, which doesn't count, since the crystal absorbs at or near those wavelengths.", "Sunlight (AM1.5G) offers 6.9 mA/cm² above the band gap of 2.44 eV, of which a film 500 nm thick on a mirror, with no reflection at its front, absorbs 4.4 by direct transitions. With only the radiative loss of a perfect absorber with that gap, a film's efficiency would be 8.6%.", "Spin–orbit coupling, which is left out, narrows the least direct gap by an estimated 0.06 eV, and may move the onsets by as much."]}, "run_times": {"this_property": ["Our DFT code, HSE06 single point with band energies (15 atoms, 3×3×3 k-mesh, bands at 4 k-points): 1.9 min on 16 vCPUs (Intel Xeon).", "Our DFT code, r²SCAN single point with independent-particle optics (15 atoms, 4×4×4 k-mesh, 143 bands, k·p interpolation between the k-points): 30 s on 4 vCPUs (AMD EPYC).", "Our DFT code, r²SCAN single point with independent-particle optics (15 atoms, 4×4×4 k-mesh, 1 k-point for the optics, 41 empty bands): 11 s on 4 vCPUs (AMD EPYC).", "Together these used 33 vCPU-minutes."]}}